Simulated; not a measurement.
{"material": "amorphous Si₇₇Y₁₈B₅ oxide", "nominal_atomic_percent": {"B": 1.73, "O": 65.34, "Si": 26.69, "Y": 6.24}, "how_its_cells_were_made": "The learned potential PET-MAD-S 1.6 cooled 6 melts of about 100 atoms (starting temperature 4400 to 4500 K) at 120 K/ps, with its pressure corrected to DFT's, to 45% of their starting temperature, and then to 300 K in a few ps. VASP, in r²SCAN+rVV10 without spin, then relaxed each glass's atoms and volume at 0 K. Springs kept the hot anions from pairing. So fast a quench leaves more disorder than a real glass has, and the composition may really crystallise or unmix.", "cells": 6, "density": {"method": "The volume that VASP's r²SCAN+rVV10 gave after the learned potential's quench.", "known_error": "It was 4% from the measured density (root mean square) in 45 oxide glasses and dense films.", "g_per_cm3": 2.81}, "thermal_conductivity": {"method": "Calculated by the harmonic theory of Allen and Feldman, in r²SCAN+rVV10 without spin, by our plane-wave PAW DFT code. That relaxed each cell's atoms again at its volume, to 0.003 eV/Å, and found its force constants by perturbation theory, at 500 eV and Γ. They were interpolated to 4×4×4 wavevectors, with the long-ranged forces of the Born charges. A mode's diffusivity sums its couplings to the others by the heat flux, and we gave that sum's delta function a Gaussian's standard deviation of 1.4 to 1.5 meV, which is four spacings of the lower half of the modes. The modes have Bose–Einstein statistics, and the structure is frozen at every temperature. Anharmonicity, the long free paths of sound waves, any electrons' heat and a film's interfaces are left out.", "known_error": "It usually reads low, and it failed its check on films. For about 55 bulk oxide glasses at room temperature, it gave a median 0.8 of the measured value, and 0.65 to 1.1 for eight in ten. About a quarter of those were measured as diffusivities, which we multiplied by our own heat capacities. For 19 oxide and nitride films the median was 0.8 too, but that range was 0.5 to 1.6, and it predicted the changes between one laboratory's films no better than assuming none. In–Zn and In–Ga–Zn oxides read 0.45 to 0.75, and no oxide of Hf or Zr could be checked. Other temperatures are nearly unchecked, and the cold values can be much lower still, as Si₃N₄'s was at 100 K.", "numerical_tests": "In tests on three to fourteen oxide cells each, other k-points, a higher cutoff or HSE06 moved the value at 300 K by under 2%. Twice the atoms moved Al₂O₃'s by 2%, and SiO₂'s by −1 ± 8%. VASP's force constants, with our own sum, agreed within 3% in two cells.", "cautions": ["Some of these results are doubtful; see the notes after them."], "at_300_k_w_per_m_k": 0.749, "its_standard_error_over_the_cells": 0.02, "by_cell_at_300_k_w_per_m_k": {"1": 0.79, "2": 0.793, "3": 0.681, "4": 0.698, "5": 0.79, "6": 0.744}, "thermal_diffusivity_at_300_k_mm2_per_s": 0.409, "by_temperature_w_per_m_k": {"100 K": 0.391, "150 K": 0.528, "200 K": 0.625, "250 K": 0.695, "300 K": 0.749, "400 K": 0.825, "500 K": 0.873, "600 K": 0.905}, "notes_on_the_results": {"cautions": ["In cell 6, some interpolated modes away from Γ are imaginary, and are left out.", "In cell 6, halving or doubling the Gaussian changes the value at 100 K by 10%."]}}, "minimum_thermal_conductivity": {"method": "Cahill and Pohl's formula, for comparison, with the speeds of sound from Voigt's averages of VASP's r²SCAN+rVV10 elastic constants. For those a learned potential proposed how the ions follow a strain.", "known_error": "For about 75 oxides and nitrides, the value at 300 K was a median 1.0 times the measured one, and 0.7 to 1.6 for eight in ten. Such cells' Young's moduli average about a fifth under the measured ones, so the speeds are probably a tenth low.", "longitudinal_and_transverse_speeds_km_per_s": [5.17, 3.02], "at_300_k_w_per_m_k": 0.96, "at_high_temperature_w_per_m_k": 1.1}, "thermodynamics": {"method": "Our harmonic sums over the same r²SCAN+rVV10 modes of our DFT code, at constant volume.", "known_error": "They weren't checked against measurements. They leave out anharmonicity, expansion, the glass transition and the configurational entropy.", "heat_capacity_j_per_g_k": {"100 K": 0.244, "150 K": 0.375, "200 K": 0.484, "250 K": 0.575, "300 K": 0.65, "400 K": 0.764, "500 K": 0.841, "600 K": 0.893}, "vibrational_entropy_at_300_k_j_per_k_and_mole_of_atoms": 15.2, "zero_point_energy_mev_per_atom": 98.9}, "vibrations": {"method": "Our sums over the same harmonic r²SCAN+rVV10 modes and Allen–Feldman diffusivities of our DFT code, with the cells pooled. A participation ratio is 1 where all atoms share a mode's energy equally.", "known_error": "They weren't checked against measurements. In four cells of various glasses, VASP's wavenumbers agreed within about 5 cm⁻¹ (root mean square). So small a cell describes the lowest band poorly, and overstates a localised mode's participation ratio.", "columns": ["per cent of the modes", "their mean diffusivity in mm²/s", "per cent of the conductivity at 300 K", "their mean participation ratio at Γ", "per cent of the infrared intensity at Γ, by the Born charges of every cell"], "by_wavenumber_per_cm": {"0 to 100": [6.8, 0.808, 21.5, 0.34, 0.3], "100 to 200": [13.0, 0.577, 28.4, 0.41, 1.5], "200 to 300": [12.4, 0.388, 17.0, 0.43, 2.6], "300 to 400": [12.7, 0.332, 13.3, 0.45, 5.0], "400 to 500": [12.0, 0.296, 9.7, 0.44, 9.7], "500 to 600": [6.4, 0.209, 3.1, 0.31, 4.6], "600 to 700": [4.8, 0.191, 1.7, 0.3, 2.6], "700 to 800": [6.0, 0.232, 2.1, 0.27, 5.0], "800 to 900": [5.1, 0.116, 0.7, 0.17, 8.1], "900 to 1000": [5.2, 0.1, 0.4, 0.14, 15.0], "1000 to 1100": [8.1, 0.213, 1.1, 0.21, 28.6], "1100 to 1200": [5.5, 0.262, 0.7, 0.17, 10.8], "1200 to 1300": [1.2, 0.161, 0.1, 0.06, 2.9], "1300 to 1400": [0.4, 0.071, 0.0, 0.02, 1.8], "1400 to 1500": [0.4, 0.031, 0.0, 0.02, 1.5]}}, "dielectric_response": {"method": "Perturbation theory in r²SCAN+rVV10 by our DFT code, on a shifted 2×2×2 mesh, with the ions' part from the harmonic modes at Γ. One soft mode can dominate that part in a cell, so these are medians over every cell.", "known_error": "These weren't themselves checked against measurements. In 356 oxide cells both constants were a median 2% above those of a method in VASP, whose static constant erred by about 25% against measured oxides. That one was 1.6 to 1.8 times too high for five of nine films with much La or Zr, and only 0.4 to 0.6 of the four highest measured constants, those of Nb₂O₅, SrTa₂O₆, LaLuO₃ and a bismuth borate.", "electronic_dielectric_constant": 2.47, "static_dielectric_constant": 5.92, "mean_born_charges_e": {"B": 2.16, "O": -1.71, "Si": 3.23, "Y": 3.5}}, "run_times": ["r²SCAN+rVV10 relaxation, perturbation theory with a field and Allen–Feldman sums in our DFT code, 6 runs (98 to 101 atoms): 373 to 519 s each on 16 vCPUs (AMD EPYC)."]}